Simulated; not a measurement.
{"formula": "Na4NiCo3O8", "space_group": "R-3m", "property": "band gap", "method": {"name": "HSE06, without phonons or spin–orbit coupling", "program": "The DFT code, with its own PAW data", "known_error": "In our tests on 44 magnetic insulators of 3d metals, HSE06 missed the measured gap, mostly an edge of absorption, by 0.7 eV on average, and was usually too wide."}, "notes": ["If this gap lies between the filled and the empty d levels of Co, HSE06 may overstate it, since in pyrite it sets such levels over 1 eV farther apart than GW does (Zhang and Jiang, 2021, Front. Chem. 9, 747972).", "HSE06 can hold up moments and open a false gap in a compound that is really a metal, as many with one d electron or a mixed valence are.", "The remaining notes are on the crystal's structure and ground state.", "r²SCAN+U can choose the wrong magnetic order, or give one to a crystal that really has none."], "caution": "The crystal's structure or ground state is in some doubt; see the notes after the results.", "values": {"band_gap_eV": 0.74, "gap_type": null, "least_direct_gap_eV": null, "sizes_of_the_largest_moments_within_atomic_spheres_μB": {"Ni": 0.97}}, "structure": {"cell": {"a": 5.793, "c": 15.585}, "sites": [["Na", "3a", 0, 0, 0], ["Na", "9e", 0.5, 0, 0], ["Ni", "3b", 0, 0, 0.5], ["Co", "9d", 0.5, 0, 0.5], ["O", "6c", 0, 0, 0.2306], ["O", "18h", 0.1626, 0.8374, 0.1024]], "relaxed_in": "r²SCAN+U (U = 2.4 eV on Ni and 2.3 eV on Co)", "starting_structure": "a guess, made by putting other elements into another crystal's structure, and relaxing or resizing it with learned potentials"}, "ground_state": {"method": "r²SCAN+U", "program": "dft", "energy_above_hull_meV_per_atom": 10, "band_gap_eV": 0.0, "magnetic_order": "ferromagnetic"}, "notes_on_the_results": {"notes": ["By itself the majority spin has a gap of 0.74 eV, and the minority spin one of 3.29.", "The band edges were sought over the whole zone, but the least direct gap wasn't.", "HSE06's state is the lowest that the DFT code found in a search among other orbitals, spin states and valences, in the ground state's cell and magnetic order.", "It lies 12 meV per atom below the state that HSE06 reaches without a search, which has no gap.", "Its electrons have less symmetry than the structure, which wasn't relaxed in that state.", "A distortion would probably widen the gap.", "The search can miss a lower state, and doesn't try orders of the charges or orbitals that need a larger cell.", "The gap is from a k-mesh of 100 points, and changes by under 1% on one of 294.", "The structure was relaxed as a metal's, since r²SCAN+U leaves it no gap.", "The remaining notes are on the crystal's structure and ground state.", "The Ni ions lie on a symmetry axis and, by a rough count from the net moment, may have their d level partly filled. Uniform strains that split it led to no clearly lower state, but no run started from a Jahn–Teller distortion that alternates from ion to ion. So r²SCAN+U could have missed a gap that needs such a distortion, or an order of the orbitals or charges.", "The ground state's Fermi level lies about 0.4 eV below a gap of about 1.7 eV, with 1 hole between them for every 16 atoms.", "The crystal comes out as a metal with its U, which suits insulators: a U favours moments, and an order of charges or orbitals that would open a gap can be missed."]}, "run_times": {"this_property": ["HSE06 single point (16 atoms, 100 k-points, spin-polarised): 43 s on 16 vCPUs (Intel Xeon).", "HSE06 search for a lower state of the electrons (16 atoms, 100 k-points, spin-polarised): 28 min on 16 vCPUs (Intel Xeon).", "HSE06 single point with a search for the band edges (16 atoms, 100 k-points, spin-polarised): 29 s on 16 vCPUs (Intel Xeon).", "HSE06 single point with a search for the band edges, on a denser k-mesh (16 atoms, 294 k-points, spin-polarised): 2.0 min on 16 vCPUs (Intel Xeon).", "Together these used 8.2 vCPU-hours."]}}